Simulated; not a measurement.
{"formula": "SrCd2Br6·8H2O", "space_group": "P2_12_12", "property": "spin–orbit splittings at the band edges", "method": {"name": "r²SCAN with spin–orbit coupling", "program": "dft", "known_error": "In our tests on 11 semiconductors with no atom heavier than tellurium, r²SCAN's split-off energies were typically 5% under the measured ones (in Carrier and Wei, arXiv:cond-mat/0403409), while its gaps are usually too narrow, and its spin splittings have had only one test against measurement (Sakano et al., arXiv:1205.3005)."}, "notes": ["The bands, and so the gap, were made self-consistent with spin–orbit coupling, with no atom moved.", "Coordinates of k are in the reciprocal axes of the conventional cell.", "The remaining notes are on the crystal's structure and ground state.", "The gap in r²SCAN+rVV10 is typically 20 to 30% too narrow, by our tests."], "structure": {"cell": {"a": 4.09, "b": 24.381, "c": 8.686}, "sites": [["Sr", "2a", 0, 0, 0.1904], ["Cd", "4c", -0.0164, 0.3033, 0.3563], ["O", "2a", 0, 0, 0.4841], ["O", "2b", 0, 0.5, 0.01], ["O", "4c", 0.0128, 0.9113, 1.0159], ["O", "4c", 0.0017, 0.351, 0.8824], ["O", "4c", -0.0038, 0.5613, 0.7048], ["H", "4c", -0.0982, 0.973, 0.5525], ["H", "4c", -0.001, 0.5993, 0.7445], ["H", "4c", -0.0328, 0.5643, 0.5939], ["H", "4c", -0.0194, 0.5311, 0.08], ["H", "4c", 0.0213, 0.0898, 0.9052], ["H", "4c", 0.2036, 0.6391, 0.933], ["H", "4c", 0.0053, 0.3113, 0.8699], ["H", "4c", 0.1932, 0.8851, 1.0371], ["Br", "4c", 0.0319, 0.5854, 0.3089], ["Br", "4c", -0.0144, 0.2152, 0.847], ["Br", "4c", -0.0193, 0.1876, 0.4215]], "relaxed_in": "r²SCAN+rVV10", "starting_structure": "a calculated one from the Materials Project"}, "values": {"r²SCAN_gap_without_the_coupling_eV": 3.73, "r²SCAN_gap_with_the_coupling_eV": 3.64, "valence_top_at": "zone-boundary point k = (0, 0, 0.5)", "conduction_bottom_at": "Γ", "valence_spin_splitting_meV": 0, "valence_spin_splitting_coefficient_α_eV_Å": "under 0.05", "conduction_spin_splitting_meV": 0, "conduction_spin_splitting_coefficient_α_eV_Å": "under 0.05"}, "ground_state": {"method": "r²SCAN+rVV10", "program": "dft", "energy_above_hull_meV_per_atom": 0, "magnetic_order": "none"}, "notes_on_the_results": {"notes": ["Without the coupling, the valence edge at the zone-boundary point k = (0, 0, 0.5) has three levels within 52 meV. With it, the second pair of levels there lies 30 meV lower than the first, and the third 97 meV lower. The closest fit to one threefold level has a split-off energy of 69 meV. That doesn't count as a value, since without the coupling another level lies only 64 meV beyond them, and may be among those pairs.", "Without the coupling, the conduction edge isn't a threefold level that lies clear of the other bands, so it gets no split-off energy.", "Spins at the valence edge: the band's two branches lie within 1 meV of each other. Near the zone-boundary point k = (0, 0, 0.5) they have no splitting that is linear in k, or one with a coefficient under 0.05 eV Å. The fit gives about 0.049, which is too small to be resolved here.", "Spins at the conduction edge: the band's two branches lie within 1 meV of each other. Near Γ they have no splitting that is linear in k, or one with a coefficient under 0.05 eV Å."]}, "run_times": {"this_property": ["r²SCAN single point, 2 runs (66 atoms): 14 s (18 k-points) and 30 s (56 k-points) on 16 vCPUs (AMD EPYC).", "r²SCAN single point with band energies, 2 runs (66 atoms, 18 k-points): 28 s (bands at 16 k-points) and 54 s (bands at 37 k-points) on 16 vCPUs (AMD EPYC).", "r²SCAN+SOC single point with band energies (66 atoms, 18 k-points, with a search for the band edges over many further k-points): 5.4 min on 16 vCPUs (AMD EPYC).", "Together these used 2.0 vCPU-hours."]}}